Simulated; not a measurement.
{"formula": "Ba2InReO6", "space_group": "Fm-3m", "property": "relaxed structure and formation energy", "method": {"name": "r²SCAN", "program": "dft", "known_error": "On oxides and halides in our tests, it missed measured formation enthalpies by 0.07 eV per atom and volumes by 1% on average. Its competing phases and elements may have used one too. Put on one zero, their energies agreed within 0.13 meV per atom in nine of ten, but about one magnetic run in fifty ended in another state."}, "notes": ["A learned potential took the relaxation's first steps, and DFT finished it. No distortion of lower symmetry was looked for, except any that an order of spins or orbitals brings, so the crystal may be unstable against one.", "The values with spin–orbit coupling rest on a further run, with no atom moved and the spins started along c. All the others leave it out.", "The hull is built from a list of measured and predicted phases of these elements, in the same method. Most of those were relaxed by a learned potential and then loosely by DFT, which in a few left the potential's cell as it was.", "In our tests the cohesive energies of 22 transition metals missed by 0.4 eV per atom on average, and a compound carries its elements' errors in proportion.", "The states at the Fermi level are averaged over about 0.1 eV.", "The formation energy is relative to bcc Ba, tetragonal In, hcp Re and O₂ molecules.", "Our list of phases has no other structure of this formula, so none was compared.", "The relaxed crystal is itself among the listed phases, one from the Materials Project.", "Without a U, r²SCAN can turn an insulating oxide or halide with moments into a metal.", "The magnetic orders were compared without spin–orbit coupling, which is strong on Re, and can change which is lowest.", "r²SCAN can give a metal moments that are too large, or that the real one lacks, and can choose the wrong order."], "caution": "Some of these results are doubtful; see the notes after them.", "values": {"formation_energy_eV_per_atom": -2.386, "energy_above_hull_meV_per_atom": 8, "cohesive_energy_eV_per_atom": 5.49, "band_gap_eV": 0.0, "states_at_fermi_level_per_eV_per_atom": 0.45, "unenhanced_sommerfeld_coefficient_mJ_per_K2_per_mol_of_atoms": 1.05, "density_g_per_cm3": 7.96, "volume_Å3_per_atom": 14.01, "magnetic_order": "ferromagnetic", "kind_of_order_is_decided_in_this_method": true, "net_moment_μB_per_formula_unit": 2.0, "formation_energy_with_spin_orbit_eV_per_atom": -2.383, "band_gap_with_spin_orbit_eV": 0.0, "states_at_fermi_level_with_spin_orbit_per_eV_per_atom": 0.41, "dimensions_of_bonding": 3, "is_polar": false, "nearest_neighbours_Å": {"Re–O": 1.97, "In–O": 2.15, "Ba–O": 2.92}, "neighbours": {"Ba": "12 O at 2.92 Å [BaO₁₂ cuboctahedron]", "In": "6 O at 2.15 Å [InO₆ octahedron]", "Re": "6 O at 1.97 Å [ReO₆ octahedron]", "O": "1 Re at 1.97 Å, 1 In at 2.15 Å (Re–O–In 180°) and 4 Ba at 2.92 Å"}, "shortest_distances_of_other_pairs_Å": {"Ba–In": 3.57, "Ba–Re": 3.57}, "lowest_mixture_of_other_formulas": [{"formula": "Ba3In2ReO9", "space_group": "Immm", "share_of_atoms": 0.75, "formation_energy_eV_per_atom": -2.406, "structure_is_by_analogy": true}, {"formula": "BaReO3", "space_group": "C2/m", "share_of_atoms": 0.25, "formation_energy_eV_per_atom": -2.357, "structure_is_from": "our own calculations"}], "energy_above_that_mixture_meV_per_atom": 8}, "structure": {"cell": {"a": 8.245}, "sites": [["Ba", "8c", 0.25, 0.25, 0.25], ["In", "4a", 0, 0, 0], ["Re", "4b", 0.5, 0.5, 0.5], ["O", "24e", 0.2609, 0, 0]], "relaxed_in": "r²SCAN", "before_relaxation": {"source": "a calculated one from the Materials Cloud three-dimensional crystals database, as copied in the data set Massive Atomic Diversity", "space_group": "Fm-3m", "cell": {"a": 8.209}, "sites": [["Ba", "8c", 0.25, 0.25, 0.25], ["In", "4a", 0, 0, 0], ["Re", "4b", 0.5, 0.5, 0.5], ["O", "24e", 0.2613, 0, 0]]}}, "notes_on_the_results": {"notes": ["The Re ions lie on a symmetry axis and, by a rough count from the net moment, may have their d level partly filled. Uniform strains that split it led to no clearly lower state, but no run started from a Jahn–Teller distortion that alternates from ion to ion. So r²SCAN could have missed a gap that needs such a distortion, or an order of the orbitals or charges."]}, "run_times": {"relaxation_and_ground_state": ["r²SCAN single point, 12 runs: from 6 s (10 atoms, 4×4×4 k-mesh, spin-polarised) to 17 s (20 atoms, 108 k-points, spin-polarised, light settings) on 4 vCPUs (AMD EPYC), summing to 1.9 min.", "r²SCAN single point, 3 runs (spin-polarised): from 6 s (20 atoms, 108 k-points, light settings) to 18 s (20 atoms, 432 k-points) on 16 vCPUs (AMD EPYC), summing to 37 s.", "r²SCAN relaxation, 4 runs (spin-polarised): from 7 s (10 atoms, 7×7×7 k-mesh, 4 steps) to 25 s (40 atoms, 100 k-points, 5 steps) on 16 vCPUs (AMD EPYC), summing to 66 s.", "r²SCAN single point with band energies (10 atoms, 864 k-points, bands at 68 k-points, spin-polarised): 12 s on 16 vCPUs (AMD EPYC).", "r²SCAN single point with band energies (10 atoms, 864 k-points, bands at 12 k-points, spin-polarised): 13 s on 4 vCPUs (AMD EPYC).", "r²SCAN single point with density of states (10 atoms, 5×5×5 k-mesh, 10×10×10 k-mesh for the density of states, spin-polarised): 10 s on 4 vCPUs (AMD EPYC).", "r²SCAN+SOC single point with density of states (10 atoms, 5×5×5 k-mesh, 10×10×10 k-mesh for the density of states): 39 s on 16 vCPUs (AMD EPYC).", "Together these used 50 vCPU-minutes."]}}